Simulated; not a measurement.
{"formula": "CrAgAl2", "space_group": "P4/mmm", "property": "magnetic ground state among collinear orders", "method": {"name": "r²SCAN", "program": "dft", "known_error": "On metals of V to Ni other than oxides and halides in our tests, it told rightly whether a magnet has a net moment or is an antiferromagnet in 82 of 96, made strong magnets' net moments 14% too large on average, and gave moments to 13 of 22 that have no magnetic order. Its competing phases and elements may have used any of our builds. Put on one zero, their energies agreed within 0.13 meV per atom in nine of ten, but about one magnetic run in fifty ended in another state."}, "notes": ["The moments are spins alone, and a site's is that within a sphere whose radius is about 0.4 of its atom's shortest bond.", "r²SCAN puts the magnetic metals Cr, Fe and Co too low in energy beside many of their compounds, so one that has been made can seem unstable, most of all where that element is among its competing phases.", "Plain r²SCAN's moments in the antiferromagnetic metals that we tested were about right where the measured ones are large, but 1 to 2 μB too high where those are about 2 μB or less. Plain r²SCAN also gives moments, small or large, to many metals that have no magnetic order."], "caution": "Some of these results are doubtful; see the notes after them.", "values": {"magnetic_order": "antiferromagnetic", "kind_of_order_is_decided_in_this_method": true, "net_moment_μB_per_formula_unit": 0.0, "site_moments_μB": {"Cr": [2.48, -2.48], "Al": [0.04, -0.04]}, "list_of_orders": [{"order": "the ground state's order (spins opposed in none of the Cr–Cr pairs at 2.92 Å and all at 7.05 Å)", "energy_meV_per_magnetic_atom": -16.2}, {"order": "spins opposed in none of the Cr–Cr pairs at 2.92 Å and half at 7.05 Å", "energy_meV_per_magnetic_atom": -5.3}, {"order": "parallel spins", "energy_meV_per_magnetic_atom": 0}, {"order": "spins opposed in all of the Cr–Cr pairs at 2.92 Å and none at 7.05 Å", "energy_meV_per_magnetic_atom": 17.7}]}, "structure": {"cell": {"a": 2.929, "c": 7.034}, "sites": [["Cr", "1a", 0, 0, 0], ["Ag", "1b", 0, 0, 0.5], ["Al", "2h", 0.5, 0.5, 0.2256]], "relaxed_in": "r²SCAN", "starting_structure": "a calculated one from the Alexandria database"}, "ground_state": {"method": "r²SCAN", "program": "dft", "energy_above_hull_meV_per_atom": 84}, "notes_on_the_results": {"notes": ["By their coarse meshes of k-points, the list's energies can be several meV off.", "Spins are parallel out to 6.55 Å, and opposed in all of the Cr–Cr pairs at 7.03 Å and in all at 7.62 Å. The spins form alternating (001) layers, 7.0 Å apart.", "This is the lowest state found from ten collinear starts. The list's distances and energies, per Cr, are from rougher runs with fewer k-points, on the structure relaxed from parallel spins. With the two compared states relaxed and with the full k-points, this state lies 21 meV per Cr below parallel spins. The list leaves out further states, from +88 up."]}}